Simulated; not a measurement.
{"formula": "NaH2AsO4·H2O", "space_group": "P2_1/m", "property": "surface energy and band edges", "of": {"face": "(1 0 -1)", "termination": "O, with H at 0.13 Å and H at 0.59 Å beneath it as cut"}, "method": {"name": "r²SCAN+rVV10 on a slab, with HSE06 for the band edges that are marked so", "program": "dft", "known_error": "In our tests on ten faces, ionisation energies were on average 0.4 eV off in HSE06 and 0.8 in r²SCAN, and up to 1.1 and 1.7 too low (MgO), and seven faces' affinities 0.3 and 0.4 eV off on average, and up to 0.9 and 1.2; the surface energy is untested."}, "notes": ["The band edges are the crystal's own, and leave out the face's states in the gap.", "Layers, chains or molecules can stay where the learned potential left them, with forces under the limit, so the outer atoms' moves are unsure.", "The cut isn't flat, but goes round some atoms.", "The slab is bare and stoichiometric. A learned potential (PET-OMat) chose its cut and starting positions, from which r²SCAN+rVV10 relaxed it, with its middle held. A reconstruction may have been missed.", "The remaining notes are on the crystal's structure and ground state.", "The gap in r²SCAN+rVV10 is typically 20 to 30% too narrow, by our tests."], "structure": {"cell": {"a": 5.353, "b": 7.06, "c": 5.844, "beta": 92.54}, "sites": [["Na", "2a", 0, 0, 0], ["H", "2e", 0.3256, 0.25, 0.7946], ["H", "2e", 0.4542, 0.25, 0.0387], ["H", "4f", 0.2526, 0.059, 0.415], ["As", "2e", 0.6882, 0.25, 0.4775], ["O", "2e", 0.2905, 0.25, 0.9581], ["O", "2e", 0.3746, 0.25, 0.5013], ["O", "2e", 0.7728, 0.25, 0.2097], ["O", "4f", 0.1926, 0.5682, 0.3542]], "relaxed_in": "r²SCAN+rVV10", "starting_structure": "a measured one, of the deuterated compound, from the Crystallography Open Database", "slab": {"atoms": 110, "thickness_A": 20.2, "surface_cell": {"a": 7.06, "b": 7.75, "gamma": 90.0}}}, "values": {"surface_energy_J_per_m2": 0.35, "ionisation_energy_eV": 8.12, "electron_affinity_eV": 3.33, "ionisation_energy_hse06_eV": 9.01, "electron_affinity_hse06_eV": 2.89, "gap_at_face_eV": 4.26, "filled_surface_states_above_valence_top_eV": 0.53, "tensile_surface_stress_averaged_over_directions_N_per_m": 0.4, "outer_atoms_move_out_from_slab_middle_A": {"O": -0.1}}, "ground_state": {"method": "r²SCAN+rVV10", "program": "dft", "energy_above_hull_meV_per_atom": 0, "magnetic_order": "none"}, "notes_on_the_results": {"notes": ["The cut breaks 7.3 Na–O (2.50 Å) bonds per nm², besides 3.7 H···O (1.75 Å) hydrogen bonds, for the two new faces together.", "The remaining notes are on the crystal's structure and ground state.", "Its volume ends 6% smaller than in the measured structure from which it began. The calculation leaves out thermal and zero-point expansion."]}, "run_times": {"this_property": ["The learned potential PET-OMat, first guess at the structure, which DFT may not use (22 atoms): 12 s on 4 vCPUs (AMD EPYC).", "The learned potential PET-OMat, screening and relaxations of candidate slabs, 3 runs (at most 128 atoms): from 2.4 min (1 face) to 9.4 min (13 faces) on 16 vCPUs, summing to 18 min.", "r²SCAN+rVV10 relaxation in a fixed cell, 6 runs (cell with vacuum): from 19 s (66 atoms, 6 k-points, 7 steps) to 40 s (110 atoms, 9 k-points, 7 steps) on 16 vCPUs (AMD EPYC), summing to 3.1 min.", "r²SCAN+rVV10 single point, 8 runs (cell with vacuum): from 12 s (66 atoms, 4 k-points) to 25 s (110 atoms, 9 k-points) on 16 vCPUs (AMD EPYC), summing to 2.4 min.", "r²SCAN+rVV10 single point, 4 runs: from 10 s (22 atoms, 54 k-points) to 26 s (44 atoms, 6 k-points, cell with vacuum) on 4 vCPUs (AMD EPYC), summing to 56 s.", "r²SCAN+rVV10 single point with band energies, 3 runs (cell with vacuum): from 41 s (110 atoms, 9 k-points, bands at 16 k-points) to 44 s (66 atoms, 12 k-points, bands at 22 k-points) on 16 vCPUs (AMD EPYC), summing to 2.1 min.", "r²SCAN+rVV10 single point with band energies, 2 runs (22 atoms, 36 k-points, bands at 1 k-point): 7 to 9 s each on 4 vCPUs (AMD EPYC).", "HSE06 single point with band energies (22 atoms, 36 k-points, bands at 1 k-point): 18 s on 16 vCPUs (AMD EPYC).", "HSE06 single point, 3 runs (cell with vacuum): from 39 s to 49 s (both of those: 66 atoms, 4 k-points) on 16 vCPUs (AMD EPYC), summing to 2.2 min.", "Together these used 7.5 vCPU-hours.", "These runs were for 3 cuts of its faces together."]}}